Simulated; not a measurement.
{"material": "amorphous SiO₂/largely crystalline HfO₂ with an oxide layer of 50% In and 50% La, at 10.9×10¹⁴ cations/cm²", "family": "thinner and thicker dipole layers between amorphous silica and largely crystalline hafnia", "design": {"dopant": "In", "codopant": "La", "share": 50, "cations": 12}, "added_cations_1e14_per_cm2": {"In": 5.44, "La": 5.44}, "method": "Learned potentials made this structure. NEP89 quenched the two films, and PET-MAD relaxed them, and then, with every mass set to 25 u, melted the middle of the stack at 5000 K, held it at 3200 K for 4.5 ps, cooled it to 1400 K in 9 ps and then to 100 K, and relaxed it. r²SCAN at 500 eV (PAW, Γ point, dipole correction) then relaxed it for up to 12 steps, towards 0.12 eV/Å. Atoms tagged 0 stayed where the potentials put them, and those tagged 2 moved as one body. The undoped stacks' and crystalline oxides' values were calculated beforehand in the DFT code, with the same PAW files. A threshold shift is the vacuum step of a blank, which is the same stack with a layer of HfO₂, less this stack's. The blank's layer has as many cations as this one. What HSE06 adds to the blank is taken from a blank with eight. No cell was tested for whether bonds still join the silica to the hafnia.", "check_against_measurements": "At this dose the method failed its check. With La, Al and Y, mean shifts from the blank were 0.37 V off, where predicting no shift gives 0.29, though the three came out in the measured order. From the stack with no layer, which wasn't the check's zero, they were 0.20 V off. The measured values were interpolated or scaled from other doses, and the other elements and quantities are unchecked at this one. No measured shift was compared for In. Measured with La alone, in other stacks: −55 mV for each 10¹⁴/cm² (Suarez-Segovia et al., IEEE Electron Device Letters), and −0.35 V from a cap of unknown dose (Sato et al., VLSI Symposium 2008).", "limits": "There is no silicon channel, gate metal or fixed charge, and the layer was put at the interface by hand. The potentials have no explicit long-range electrostatics. PET-MAD's energies favour large dipoles more than r²SCAN's do, so it probably exaggerates differences between layers. The slab's free faces can set its gap. The melt's height is fixed by an assumed volume for each oxide, which the added thickness mostly repeats.", "note": "This is one small glass. Its step scatters from glass to glass by 0.6 to 1.2 V, depending on the layer, so only the mean of many is a prediction. A state's shares are as the DFT code divides it among the atoms, and another division would give other shares.", "zero_of_the_shifts": "The blank only adds HfO₂ to HfO₂, which should shift nothing, yet its vacuum step lies 0.41 ± 0.05 V from that of the stack with no layer, for an unknown cause. So the zero of these shifts is unsure by about that much, and those from the blank were mostly more negative than the measured ones.", "threshold_shift_of_all_cells_V": {"mean": -0.712, "standard_error": 0.066, "cells": 126, "mean_from_the_stack_with_no_layer": -0.309}, "r2SCAN": {"vacuum_step_hafnia_less_silica_eV": -1.186, "slab_gap_eV": 3.496, "highest_filled_state_shares": {"O": 0.94, "Si": 0.0, "Hf": 0.04, "La": 0.01, "In": 0.01}, "lowest_empty_state_shares": {"O": 0.6, "Si": 0.03, "Hf": 0.02, "La": 0.06, "In": 0.3}, "threshold_shift_V": -0.592, "largest_force_left_eV_per_angstrom": 0.104, "dopants": {"In": {"effective_coordination_number": 4.73, "oxygen_bond_angstrom": 2.114, "share_of_its_oxygens_on_Si": 0.4, "share_of_its_oxygens_on_Hf": 0.4}, "La": {"effective_coordination_number": 5.36, "oxygen_bond_angstrom": 2.426, "share_of_its_oxygens_on_Si": 0.22, "share_of_its_oxygens_on_Hf": 0.63}}, "Si_O_Si_bridges": 43, "oxygens_on_one_Si": 10, "O_O_bonds": 0}, "structure_from_the_learned_potentials": {"cell_angstrom": [10.5, 10.5, 31.0], "elements": "O O O Si O O Si Si O O O O O O Si O O Si Si O O O Si O O Si Si Si Si O O O Si Si O O O O O O O O O Si O Si O O O O O O Si Si Si O Si O Si O Si O O Si O Si Si O O O O O O O Hf O O O Hf O O O Hf O O O O Hf Hf Hf O Hf Hf Hf O Hf Hf O Hf O Hf Hf O O O Hf Hf O O O O O Hf O O O Hf O O O Hf Hf O Hf O Hf Hf O O O O O O O O O Hf O O O O O O O O O La O O O O O In O La O La O O In In La La La In O In O O O O O In O", "tags": "001010111011001110000110000011110101011110001100110011000111111100001100212122211211121222112121112111212212211112122212222121111112221122221212111111111111111111111111111111", "positions_angstrom": [[1.993, 1.491, 9.028], [4.124, 2.274, 7.631], [3.873, 7.357, 12.756], [9.264, 4.665, 6.107], [8.529, 8.856, 10.194], [5.684, 2.677, 5.6], [4.662, 9.923, 9.706], [4.058, 4.37, 12.338], [8.312, 0.869, 10.507], [8.797, 4.752, 7.661], [6.972, 8.528, 12.525], [1.032, 5.736, 9.85], [2.145, 7.383, 8.091], [10.11, 0.345, 8.783], [6.584, 5.532, 10.712], [1.036, 5.386, 18.041], [3.787, 3.338, 9.842], [0.971, 0.713, 8.02], [4.201, 2.12, 6.025], [4.209, 0.537, 5.663], [8.827, 8.846, 6.116], [4.163, 2.741, 12.236], [8.699, 10.28, 9.391], [0.707, 1.694, 6.738], [6.186, 9.282, 6.096], [2.077, 8.446, 6.858], [9.853, 7.606, 6.426], [4.667, 9.713, 6.484], [4.674, 2.289, 10.764], [4.169, 9.939, 13.122], [8.0, 1.844, 16.416], [6.683, 4.726, 9.305], [0.854, 7.152, 9.056], [8.993, 3.968, 11.379], [7.365, 2.613, 7.73], [7.974, 5.256, 11.582], [4.688, 10.034, 8.072], [3.743, 8.866, 10.548], [0.731, 6.711, 12.326], [0.703, 8.258, 10.241], [1.881, 9.125, 12.393], [10.065, 7.369, 8.052], [2.804, 2.816, 5.452], [7.881, 3.848, 8.648], [4.208, 0.847, 10.305], [7.482, 1.621, 11.662], [1.689, 9.894, 7.463], [1.978, 3.761, 7.729], [10.498, 4.314, 11.824], [6.558, 7.094, 10.386], [3.549, 8.567, 6.183], [7.71, 10.076, 8.12], [3.455, 8.789, 12.177], [1.122, 5.415, 11.443], [2.926, 2.761, 8.598], [8.186, 3.61, 5.433], [1.425, 3.113, 6.344], [6.138, 9.674, 10.272], [0.732, 9.005, 16.23], [9.768, 8.827, 12.601], [7.092, 8.538, 10.909], [8.48, 2.764, 12.3], [6.285, 2.388, 10.803], [0.572, 8.315, 11.882], [9.304, 6.249, 5.69], [7.235, 2.443, 6.108], [7.643, 9.903, 6.509], [7.726, 0.898, 5.817], [8.912, 3.484, 9.841], [2.547, 4.829, 11.932], [0.268, 4.088, 5.773], [0.856, 7.983, 5.875], [8.319, 4.895, 25.514], [9.253, 10.469, 19.667], [1.774, 3.142, 25.138], [0.498, 2.054, 17.822], [8.316, 1.396, 25.51], [0.303, 10.143, 23.753], [9.689, 8.392, 24.039], [4.346, 5.014, 21.808], [6.439, 5.305, 17.961], [0.301, 3.144, 23.751], [5.284, 8.403, 19.986], [9.059, 8.394, 21.729], [9.3, 4.932, 21.986], [3.026, 10.15, 23.555], [3.786, 4.606, 18.247], [1.775, 10.143, 25.14], [1.775, 6.642, 25.134], [7.026, 6.643, 25.142], [7.227, 4.458, 20.401], [2.952, 3.192, 21.4], [4.441, 8.395, 24.036], [2.699, 10.116, 21.368], [3.069, 8.395, 25.506], [8.288, 10.328, 21.427], [8.19, 6.508, 21.344], [9.518, 3.024, 19.832], [7.022, 3.142, 25.139], [1.428, 10.267, 19.742], [8.391, 3.163, 21.444], [1.951, 3.538, 17.786], [0.626, 1.394, 25.566], [3.115, 2.763, 16.322], [3.069, 4.892, 25.504], [9.689, 1.393, 24.039], [6.645, 6.987, 16.726], [5.878, 8.397, 25.567], [5.551, 3.142, 23.748], [4.202, 8.398, 21.883], [9.568, 1.394, 21.897], [1.832, 4.898, 21.339], [5.418, 1.196, 20.248], [3.028, 6.645, 23.55], [8.686, 6.345, 16.54], [5.554, 6.645, 23.752], [4.436, 1.392, 24.039], [0.628, 4.896, 25.564], [9.115, 6.559, 19.616], [8.277, 10.143, 23.555], [7.024, 10.143, 25.138], [9.687, 4.894, 24.039], [8.319, 8.393, 25.512], [5.29, 5.03, 19.768], [0.628, 8.39, 25.565], [2.825, 6.572, 21.499], [0.434, 1.498, 19.93], [5.025, 0.804, 15.327], [9.974, 9.753, 16.962], [1.65, 8.201, 21.263], [6.306, 6.801, 20.714], [8.276, 6.643, 23.556], [0.304, 6.642, 23.745], [5.877, 4.893, 25.563], [1.691, 1.468, 21.614], [2.089, 2.773, 19.596], [4.44, 4.893, 24.034], [5.875, 1.392, 25.565], [3.022, 3.139, 23.551], [3.068, 1.395, 25.514], [4.708, 3.115, 20.17], [8.273, 3.147, 23.554], [4.18, 1.282, 21.912], [5.555, 10.144, 23.746], [5.957, 1.376, 18.319], [4.584, 7.288, 16.522], [5.553, 2.687, 16.539], [6.994, 0.86, 12.939], [1.477, 8.062, 17.38], [5.268, 5.082, 11.545], [0.37, 3.97, 15.811], [6.413, 6.379, 14.81], [4.297, 6.592, 14.578], [0.156, 7.9, 15.158], [0.131, 8.414, 19.439], [1.585, 10.19, 15.554], [8.793, 4.668, 18.333], [4.092, 10.112, 19.857], [1.649, 2.043, 14.008], [3.012, 6.509, 17.614], [3.104, 0.697, 14.529], [10.252, 1.618, 15.665], [8.528, 7.479, 13.962], [7.698, 10.36, 17.576], [0.326, 6.072, 16.132], [7.243, 8.908, 15.53], [2.239, 3.875, 14.695], [3.86, 6.826, 19.641], [2.409, 5.841, 15.527], [4.165, 4.553, 13.948], [6.39, 8.354, 18.258], [6.587, 9.83, 20.541], [6.117, 9.954, 14.05], [7.064, 1.626, 21.326]]}, "structure_after_r2SCAN": {"cell_angstrom": [10.5, 10.5, 31.0], "elements": "O O O Si O O Si Si O O O O O O Si O O Si Si O O O Si O O Si Si Si Si O O O Si Si O O O O O O O O O Si O Si O O O O O O Si Si Si O Si O Si O Si O O Si O Si Si O O O O O O O Hf O O O Hf O O O Hf O O O O Hf Hf Hf O Hf Hf Hf O Hf Hf O Hf O Hf Hf O O O Hf Hf O O O O O Hf O O O Hf O O O Hf Hf O Hf O Hf Hf O O O O O O O O O Hf O O O O O O O O O La O O O O O In O La O La O O In In La La La In O In O O O O O In O", "tags": "001010111011001110000110000011110101011110001100110011000111111100001100212122211211121222112121112111212212211112122212222121111112221122221212111111111111111111111111111111", "positions_angstrom": [[1.993, 1.491, 9.028], [4.124, 2.274, 7.631], [3.856, 7.316, 12.641], [9.264, 4.665, 6.107], [8.532, 8.869, 10.18], [5.684, 2.677, 5.6], [4.664, 9.946, 9.695], [4.09, 4.41, 12.292], [8.332, 0.888, 10.502], [8.797, 4.752, 7.661], [6.985, 8.549, 12.495], [1.031, 5.739, 9.853], [2.145, 7.383, 8.091], [10.11, 0.345, 8.783], [6.589, 5.576, 10.653], [0.934, 5.582, 17.864], [3.779, 3.36, 9.828], [0.971, 0.713, 8.02], [4.201, 2.12, 6.025], [4.209, 0.537, 5.663], [8.827, 8.846, 6.116], [4.225, 2.78, 12.208], [8.7, 10.292, 9.387], [0.707, 1.694, 6.738], [6.186, 9.282, 6.096], [2.077, 8.446, 6.858], [9.853, 7.606, 6.426], [4.667, 9.713, 6.484], [4.69, 2.315, 10.725], [4.208, 9.885, 13.071], [8.042, 1.884, 16.145], [6.691, 4.762, 9.255], [0.854, 7.152, 9.056], [8.981, 4.0, 11.369], [7.365, 2.613, 7.73], [7.976, 5.303, 11.531], [4.688, 10.034, 8.072], [3.737, 8.873, 10.489], [0.755, 6.733, 12.323], [0.72, 8.27, 10.223], [1.906, 9.152, 12.361], [10.065, 7.369, 8.052], [2.804, 2.816, 5.452], [7.881, 3.848, 8.648], [4.209, 0.865, 10.306], [7.451, 1.67, 11.595], [1.689, 9.894, 7.463], [1.978, 3.761, 7.729], [10.482, 4.336, 11.819], [6.545, 7.136, 10.334], [3.549, 8.567, 6.183], [7.71, 10.076, 8.12], [3.467, 8.769, 12.112], [1.126, 5.421, 11.447], [2.926, 2.761, 8.598], [8.186, 3.61, 5.433], [1.425, 3.113, 6.344], [6.14, 9.713, 10.268], [0.782, 9.197, 16.208], [9.787, 8.863, 12.541], [7.088, 8.564, 10.881], [8.421, 2.81, 12.282], [6.3, 2.435, 10.675], [0.599, 8.334, 11.858], [9.304, 6.249, 5.69], [7.235, 2.443, 6.108], [7.643, 9.903, 6.509], [7.726, 0.898, 5.817], [8.914, 3.493, 9.837], [2.546, 4.817, 11.935], [0.268, 4.088, 5.773], [0.856, 7.983, 5.875], [8.457, 5.4, 25.444], [9.41, 10.947, 19.612], [1.913, 3.647, 25.068], [0.628, 2.466, 17.76], [8.455, 1.901, 25.44], [0.441, 10.649, 23.683], [9.828, 8.898, 23.969], [4.478, 5.503, 21.757], [6.502, 5.747, 17.954], [0.439, 3.65, 23.681], [5.395, 8.882, 19.913], [9.188, 8.894, 21.669], [9.439, 5.427, 21.91], [3.164, 10.655, 23.485], [3.785, 5.114, 18.317], [1.914, 10.648, 25.07], [1.914, 7.147, 25.064], [7.164, 7.148, 25.072], [7.352, 4.974, 20.391], [3.101, 3.683, 21.34], [4.58, 8.9, 23.966], [2.854, 10.63, 21.316], [3.208, 8.9, 25.436], [8.406, 10.824, 21.351], [8.309, 7.002, 21.293], [9.614, 3.478, 19.763], [7.16, 3.648, 25.069], [1.585, 10.766, 19.703], [8.506, 3.657, 21.381], [2.132, 3.918, 17.779], [0.765, 1.899, 25.496], [3.291, 3.12, 16.34], [3.208, 5.398, 25.434], [9.827, 1.898, 23.969], [6.668, 7.307, 16.612], [6.016, 8.902, 25.497], [5.69, 3.647, 23.678], [4.367, 8.909, 21.816], [9.696, 1.879, 21.825], [1.981, 5.395, 21.253], [5.563, 1.69, 20.138], [3.166, 7.15, 23.48], [8.718, 6.547, 16.346], [5.692, 7.15, 23.682], [4.575, 1.898, 23.969], [0.767, 5.401, 25.494], [9.199, 7.105, 19.54], [8.415, 10.649, 23.485], [7.163, 10.648, 25.068], [9.826, 5.399, 23.969], [8.458, 8.898, 25.442], [5.408, 5.52, 19.71], [0.767, 8.896, 25.495], [2.97, 7.067, 21.437], [0.553, 1.965, 19.902], [5.024, 0.856, 15.212], [10.054, 9.944, 16.986], [1.81, 8.702, 21.239], [6.431, 7.315, 20.673], [8.414, 7.148, 23.486], [0.442, 7.148, 23.675], [6.015, 5.398, 25.493], [1.822, 1.958, 21.599], [2.227, 3.194, 19.574], [4.579, 5.398, 23.964], [6.014, 1.898, 25.495], [3.161, 3.644, 23.481], [3.206, 1.9, 25.444], [4.858, 3.596, 20.099], [8.412, 3.652, 23.484], [4.331, 1.779, 21.834], [5.694, 10.65, 23.676], [6.135, 1.819, 18.211], [4.636, 7.649, 16.325], [5.747, 2.77, 16.183], [6.831, 0.941, 12.826], [1.597, 8.374, 17.392], [5.274, 5.113, 11.464], [0.334, 4.198, 15.352], [6.438, 6.482, 14.762], [4.358, 6.672, 14.492], [0.243, 8.085, 15.138], [0.278, 8.912, 19.427], [1.602, 10.38, 15.491], [8.917, 5.172, 18.323], [4.24, 10.618, 19.794], [1.775, 2.151, 13.963], [3.109, 6.921, 17.518], [3.132, 0.704, 14.349], [10.381, 1.849, 15.642], [8.573, 7.516, 13.921], [7.784, 10.613, 17.606], [0.392, 6.196, 15.932], [7.34, 9.04, 15.454], [2.342, 3.995, 14.646], [3.982, 7.33, 19.572], [2.527, 5.996, 15.522], [4.26, 4.618, 13.89], [6.38, 8.713, 18.128], [6.784, 10.313, 20.299], [6.155, 9.986, 13.999], [7.187, 2.094, 21.266]]}, "run_times": ["melt and quench of 2 cells with the learned potential PET-MAD, 64 runs (174 atoms): 2,218 to 4,965 s each on 4 vCPUs (AMD EPYC, Intel Xeon).", "r²SCAN relaxation, 128 runs (174 atoms): 149 to 1,180 s each on 16 vCPUs (AMD EPYC, Intel Xeon).", "HSE06 single point, 4 runs (174 atoms): 470 to 795 s each on 16 vCPUs (AMD EPYC, Intel Xeon)."]}